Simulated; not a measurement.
{"formula": "Pb5Zr2Ti3O15", "space_group": "Pmm2", "property": "surface energy and band edges", "of": {"face": "(0 1 1)", "terminations": ["ZrO2, with O at 0.48 Å and Pb at 0.59 Å beneath it as cut", "Pb, with O at 0.19 Å beneath it as cut"]}, "method": {"name": "r²SCAN on a slab", "program": "dft"}, "notes": ["The slab's two sides differ, so its energy and stress are their means, and any pair of numbers is in the order of the terminations.", "The slab is bare and stoichiometric. A learned potential (PET-OMat) chose its cut.", "The values leave out spin–orbit coupling.", "The remaining notes are on the crystal's structure and ground state.", "The gap in r²SCAN is typically 20 to 30% too narrow, by our tests."], "caution": "Some of these results are doubtful; see the notes after them.", "values": {"mean_surface_energy_J_per_m2": null, "ionisation_energy_eV": null, "electron_affinity_eV": null}, "structure": {"cell": {"a": 3.986, "b": 19.749, "c": 4.356}, "sites": [["Pb", "1a", 0, 0, 0], ["Pb", "2g", 0, 0.2096, -0.0001], ["Pb", "2g", 0, 0.4034, -0.0016], ["Zr", "2h", 0.5, 0.1049, 0.4406], ["Ti", "1d", 0.5, 0.5, 0.447], ["Ti", "2h", 0.5, 0.3066, 0.4475], ["O", "1b", 0, 0.5, 0.3573], ["O", "1c", 0.5, 0, 0.3588], ["O", "1d", 0.5, 0.5, 0.8467], ["O", "2g", 0, 0.1051, 0.3404], ["O", "2g", 0, 0.3064, 0.3561], ["O", "2h", 0.5, 0.1039, 0.89], ["O", "2h", 0.5, 0.2108, 0.3495], ["O", "2h", 0.5, 0.3062, 0.8479], ["O", "2h", 0.5, 0.4034, 0.3455]], "relaxed_in": "r²SCAN", "starting_structure": "a calculated one from the Materials Project", "slab": {"atoms": 125, "thickness_A": 21.3, "surface_cell": {"a": 3.99, "b": 20.22, "gamma": 90.0}}}, "ground_state": {"method": "r²SCAN", "program": "dft", "energy_above_hull_meV_per_atom": 27, "magnetic_order": "none"}, "notes_on_the_results": {"notes": ["As cut, the slab has an electric field inside, from a polar cut or from charge that passes between its sides, and it wasn't relaxed. Another termination of this face needn't have one. Such a field tilts a slab's levels, and makes its energy depend on its thickness. So its figures are unreliable, and none is given as a value.", "The cut breaks 6.2 Pb–O (2.46 to 2.55 Å), 3.7 Zr–O (1.96 to 2.40 Å) and 1.2 Ti–O (1.74 Å) bonds per nm², besides 7.4 Pb–O (2.84 Å) contacts, for the two new faces together."], "on_the_method": {"known_error": "None applies, since it gives no value."}}, "run_times": {"this_property": ["The learned potential PET-OMat, first guess at the structure, which DFT may not use (25 atoms): 10 s on 4 vCPUs (AMD EPYC).", "The learned potential PET-OMat, screening and relaxations of candidate slabs, 4 runs (at most 128 atoms): from 90 s (1 face) to 8.7 min (14 faces) on 16 vCPUs (AMD EPYC), summing to 15 min.", "r²SCAN single point, 19 runs: from 15 s (75 atoms, 3 k-points, cell with vacuum) to 8.8 min (125 atoms, 42 k-points, cell with vacuum) on 16 vCPUs (AMD EPYC), summing to 48 min.", "r²SCAN single point, 4 runs: from 22 s (25 atoms, 42 k-points) to 50 s (50 atoms, 8 k-points, cell with vacuum) on 4 vCPUs (AMD EPYC), summing to 2.2 min.", "r²SCAN relaxation in a fixed cell, 5 runs (cell with vacuum): from 36 s (50 atoms, 10 k-points, 9 steps) to 88 s (100 atoms, 10 k-points, 9 steps) on 16 vCPUs (AMD EPYC), summing to 4.8 min.", "r²SCAN single point with band energies, 2 runs (cell with vacuum): 2.5 min (125 atoms, 10 k-points, bands at 15 k-points) and 2.7 min (100 atoms, 18 k-points, bands at 26 k-points) on 16 vCPUs (AMD EPYC).", "r²SCAN single point with band energies, 2 runs (25 atoms, 30 k-points, bands at 1 k-point): 17 to 18 s each on 4 vCPUs (AMD EPYC).", "HSE06 single point with band energies (25 atoms, 30 k-points, bands at 5 k-points): 51 s on 16 vCPUs (AMD EPYC).", "HSE06 single point, 2 runs (cell with vacuum): 1.9 min (50 atoms, 8 k-points) and 2.2 min (75 atoms, 3 k-points) on 16 vCPUs (AMD EPYC).", "Together these used 21 vCPU-hours.", "These runs were for 7 cuts of its faces together."]}}